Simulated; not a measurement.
{"formula": "Ni2TaSn", "space_group": "P6_3/mmc", "property": "plasma frequency and Fermi velocity", "method": {"name": "r²SCAN", "program": "The DFT code and BoltzTraP2 26.3.1", "known_error": "In our tests on 28 metals, its plasma frequencies missed the measured ones by 13% in the median and were mostly too high, most of all in the magnets Fe and FeSn, at 1.7 and 2.6 times the measured."}, "notes": ["BoltzTraP2 interpolated the bands from 150 irreducible k-points. The sums over the Fermi surface are at 300 K, without spin–orbit coupling. The plasma frequency is Drude's, unscreened. All electrons are taken to have one mean free path λ, which isn't calculated. Correlations that make electrons heavier are left out."], "values": {"plasma_frequency_eV": 3.01, "rms_fermi_velocity_1e5_m_per_s": 2.89, "resistivity_times_mean_free_path_1e-16_ohm_m2": 16.4, "lowest_plasma_frequency_eV": 2.84, "highest_plasma_frequency_eV": 3.09, "resistivity_times_mean_free_path_along_best_axis_1e-16_ohm_m2": 16.0, "resistivity_times_mean_free_path_along_worst_axis_1e-16_ohm_m2": 16.7}, "structure": {"cell": {"a": 4.177, "c": 7.798}, "sites": [["Ni", "4f", "1/3", "2/3", 0.5947], ["Ta", "2c", "1/3", "2/3", 0.25], ["Sn", "2a", 0, 0, 0]], "relaxed_in": "r²SCAN", "starting_structure": "a calculated one from the Alexandria database"}, "ground_state": {"method": "r²SCAN", "program": "dft", "energy_above_hull_meV_per_atom": 56, "magnetic_order": "none"}, "notes_on_the_results": {"notes": ["The plasma frequency is 3.09 eV in the ab plane and 2.84 along c, with a root mean square of 3.01. On their own k-mesh, these sums have 0.61 states per eV and atom at the Fermi level.", "The resistivity times λ is 16.7 × 10⁻¹⁶ Ω m² in the ab plane and 16.0 along c, with a harmonic mean of 16.4."]}, "run_times": {"this_property": ["r²SCAN single point with band energies, 2 runs (8 atoms, 500 k-points): 10 s (bands at 64 k-points) and 17 s (bands at 150 k-points) on 4 vCPUs (AMD EPYC).", "r²SCAN single point with band energies (8 atoms, 500 k-points, bands at 320 k-points): 9 s on 16 vCPUs (AMD EPYC).", "BoltzTraP2, band interpolation and Boltzmann transport, 2 runs (8 atoms, 6 bands): 3 s (64 irreducible k-points) and 3 s (150 irreducible k-points) on 4 vCPUs (Intel Xeon).", "Together these used 4.6 vCPU-minutes."]}}